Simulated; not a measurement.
{"formula": "HfSe4Br2Cl4", "space_group": "P-1", "property": "orbital make-up of the electronic states", "method": {"name": "r²SCAN+rVV10, with Löwdin's projections of the states", "program": "our DFT code", "known_error": "In our tests on 61 crystals, our DFT code and VASP agreed within 0.05 eV on a centre and 1 point on a share nine times in ten, but another choice of orbitals often changes a share by 10 to 60% of itself, and typically moves a centre by 0.1 eV, or by 0.3 for an early metal's d and 0.7 for a metal's p."}, "notes": ["Our DFT code projects the states on free atoms' orbitals, made orthogonal by Löwdin's method, and our own script averages over energy, so counts and shares are approximate.", "A shell's centre is the mean energy of the middle 80% of its filled states, over all its element's atoms, and its marks are the means around their 10% and 90% points. Its count includes its share of the bonds, so a formally empty shell has one too.", "Energies are from the valence-band top, and states are counted down to −17 eV. A shell may have gaps between its marks, so its centre is a mean and needn't be a level. Weight in a distant band can pull a mark far out, and the centre too.", "The shares of the highest filled and the lowest empty state are means over any states that are degenerate with them. Those within 0.3 eV can differ, since a flatter band nearby can outweigh that state.", "The rest of the states lies in shells that aren't named, such as most elements' outer s, or in no orbital, as between the atoms. Most metals' empty p shells aren't projected on, so their neighbours' counts and shares take in part of that weight.", "These states are calculated without spin–orbit coupling, which would split Br 4p, Hf 5d and Se 4p."], "caution": "The crystal's structure or ground state is in some doubt; see the notes after the results.", "structure": {"cell": {"a": 7.198, "b": 7.32, "c": 7.83, "alpha": 62.99, "beta": 84.83, "gamma": 61.99}, "sites": [["Hf", "1a", 0, 0, 0], ["Se", "2i", 0.3369, 0.1186, 0.3025], ["Se", "2i", 0.3889, 0.253, 0.4988], ["Br", "2i", 0.0398, 0.3811, 0.8065], ["Cl", "2i", 0.1149, 0.8942, 0.7444], ["Cl", "2i", 0.3766, 0.7857, 0.1497]], "relaxed_in": "r²SCAN+rVV10", "starting_structure": "a calculated one from the Open Quantum Materials Database"}, "values": {"filled_shells": {"Hf 5d": {"electrons_per_atom": 2.4, "centre_eV": null, "lower_mark_eV": null, "upper_mark_eV": -1.5}, "Se 4p": {"electrons_per_atom": 3.7, "centre_eV": null, "lower_mark_eV": null, "upper_mark_eV": -0.5}, "Br 4p": {"electrons_per_atom": 5.4, "centre_eV": -1.3, "lower_mark_eV": -3.0, "upper_mark_eV": -0.2}, "Cl 3p": {"electrons_per_atom": 5.4, "centre_eV": -1.63, "lower_mark_eV": -3.2, "upper_mark_eV": -0.4}}, "shares_within_0.3_eV_of_the_valence_band_top_percent": {"Br 4p": 41, "Se 4p": 29, "Cl 3p": 28, "the rest": 1}, "shares_within_0.3_eV_of_the_conduction_band_bottom_percent": {"Se 4p": 91, "Cl 3p": 4, "Br 4p": 4, "Hf 5d": 1, "the rest": 1}, "shares_of_the_highest_filled_state_percent": {"Br 4p": 43, "Se 4p": 38, "Cl 3p": 16, "the rest": 2}, "shares_of_the_lowest_empty_state_percent": {"Se 4p": 94, "Cl 3p": 3, "Br 4p": 2, "the rest": 1}}, "ground_state": {"method": "r²SCAN+rVV10", "program": "our DFT code", "energy_above_hull_meV_per_atom": 9, "magnetic_order": "none"}, "notes_on_the_results": {"notes": ["Part of Hf 5d lies far down, among the s bands, which pull its lower mark down to −13.6 eV, and can pull its centre too, which comes out at −3.53 eV, so neither is given as a value.", "Part of Se 4p lies far down, among the s bands, which pull its lower mark down to −8.0 eV, and can pull its centre too, which comes out at −2.98 eV, so neither is given as a value.", "The remaining notes are on the crystal's structure and ground state.", "In our tests on crystals of molecules, so narrow a gap in r²SCAN+rVV10 was typically 25 to 40% narrower than HSE06's."]}, "run_times": {"this_property": ["Our DFT code, r²SCAN+rVV10 single point with density of states (11 atoms, 80 k-points, 720-point k-mesh for the density of states): 76 s on 16 vCPUs (Intel Xeon)."]}}